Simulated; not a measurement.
{"step": "Ru(tmm)(CO)3* → Ru(CH2C(CH)CH2)(CO)3* + H*", "abbreviations": {"tmm": "trimethylenemethane, C4H6"}, "face": "Ru(0001)", "about": "Part of a network of reactions for the thermal atomic layer deposition of Ru on itself. The slab was cut from the crystal at rev-vdW-DF2's lattice (a = 2.711, c = 4.276 Å), and is 6.4 Å thick, with its lowest 50% of atoms held. In rev-vdW-DF2's tests of this slab with Cl, CO and an adatom, a finer k-mesh than the energies' moved an energy of adsorption by up to 0.01 eV (0.5%), a wider cell (where the site was the same) by 0.01 eV (0.6%), and more held layers by 0.07 eV (3.3%), where the percentages are of those energies' mean size.", "method": "Plane-wave PAW DFT in our DFT code. rev-vdW-DF2 made the structures and vibrations, from starts that learned potentials proposed, and r²SCAN+rVV10, optB88-vdW and RPBE are single points on those structures. optB88-vdW is close kin to rev-vdW-DF2, so their agreement shows little, and RPBE has no dispersion, so it binds large fragments too weakly. A star marks what is adsorbed. Each fragment is alone in its cell on a clean face, where a film that grows is crowded and rough. Energies are electronic, with no zero-point energy unless they say so. The slab is Ru100, with its lowest 50 atoms held, in a cell of 1.59 nm² by 25 Å, with a dipole correction. Its k-mesh is 2×2 shifted for structures and 3×3 shifted for energies, which are extrapolated from a Gaussian smearing of 0.2 eV. Each energy had a search for lower electronic states. rev-vdW-DF2's also tested for a magnet, and the other methods have spin only where it found one. Wavenumbers are with the slab held still, so by the reduced mass the stretch of a bond to one of its atoms is too low, by up to about half where that atom is much the lighter. Reactants and products are each at their lowest found, and apart, from runs that aren't among those timed here. For a metal complex that any cycle doses, a whole silane, H2, O2, O3 and N2O, that is only among the forms in which it lands from the gas. Free molecules and solids were relaxed in rev-vdW-DF2 too, in cells and meshes of their own, and each method has one cutoff for them and the slab. Atoms count as bonded within 1.22 times the sum of their covalent radii plus 0.1 Å, and hollows of different stacking aren't told apart.", "search": "The learned potential PET-MAD began 18 scans and 40 guesses with the bonds half made, and refined the lowest, which it also tried at 24 other places. Another learned potential climbed from 32 copies of the lowest tops. DFT tried 4 of the lowest paths, and a lower one may exist. Moves between sites and conformers are taken to be faster than the step. One calculator jumped between all these structures, which is the likely cause of any warning on its trajectory's energy.", "known_errors": ["Against 15 barriers of small molecules on Ru, Rh, Ir and NiAl, derived from measurements (three are those of functionals that match molecular beams, one of them RPBE), the mean absolute error was 0.41 eV (46% of the mean size) in rev-vdW-DF2, 0.50 (55%) in r²SCAN+rVV10, 0.35 (39%) in optB88-vdW and 0.16 (18%) in RPBE. On average rev-vdW-DF2 put the 7 from the gas 0.56 eV (77%) too low, the 5 splittings on the surface 0.29 eV (31%) too low and the 3 recombinations 0.28 eV (22%) too high. In rev-vdW-DF2, 29 differences between them of over 0.2 eV (0.87 on average) were 58% off, and 86% had the right sign. So rev-vdW-DF2 missed our pass mark (0.2 eV and 25%, with differences under 50% off and 85% right in sign). RPBE met it. Trends between faces are barely tested. No measured case had a halogen, a precursor or a large ligand, or was on Mo or a silicide.", "In all 26 whole reactions that were checked against tabulated enthalpies (of metal halides, carbonyls and RuO₄), all four methods put the way from the gaseous precursor to the film too far uphill, by a mean 1.6 to 1.9 eV a molecule (47% to 57% of the mean size). Their spread doesn't show this error, and how it's shared among the steps is unknown.", "A random 162 steps were searched again on PET-MAD alone, about three times as hard and from another seed. In rev-vdW-DF2 its top was over 0.1 eV lower (about 14% of a typical barrier) in 24, and that much higher in 11. Only 10 of the lower ones were converged saddles that lead to the products, and those were at most 0.5 eV lower.", "As a test of the program alone, VASP made r²SCAN+rVV10 single points on the same structures for 1099 steps of smaller fragments without spin. Its barriers differed from our DFT code's by a mean 0.004 eV (0.6% of their mean size), and by at most 0.03."], "outcome": "The top is a saddle that was converged on DFT's forces, with a negative curvature along its mode. DFT relaxations from its two sides gave the structures before and after it. Those could stop at 0.05 eV/Å, so either may be a shelf and no true minimum.", "top_above_the_reactants_eV": {"rev-vdW-DF2": 0.36, "r²SCAN+rVV10": 0.38, "optB88-vdW": 0.49, "RPBE": 0.59, "range": "0.23 eV, 51% of their mean size (0.13 eV without RPBE)"}, "top_above_the_free_molecule_eV": {"rev-vdW-DF2": -3.04, "r²SCAN+rVV10": -3.62, "optB88-vdW": -2.73, "RPBE": -0.48, "range": "3.14 eV, 127% of their mean size (0.89 eV without RPBE)", "signs": "agree"}, "reaction_energy_eV": {"rev-vdW-DF2": -0.92, "r²SCAN+rVV10": -1.0, "optB88-vdW": -0.76, "RPBE": -0.58, "range": "0.42 eV, 52% of their mean size (0.24 eV without RPBE)", "signs": "agree"}, "rates": {"about": "By transition-state theory, at kT/h over the highest in free energy of the top and the two sides, with no tunnelling, diffusion or count of equivalent paths. Where two fragments meet, a constant is per site, and is to be multiplied by both coverages. The adsorbate's atoms vibrate harmonically on a rigid slab, with imaginary modes and those under 50 cm⁻¹ raised to that, which understates the entropy of what is loosely bound.", "°C": [200, 300, 400], "forward": {"rev-vdW-DF2_zero_point_change_to_the_top_eV": -0.14, "rev-vdW-DF2_prefactor_over_the_top_at_300_°C_per_s": "3.0e+12", "log10_rate_constant_per_s": {"rev-vdW-DF2": [10.1, 10.5, 10.9], "r²SCAN+rVV10": [9.9, 10.4, 10.8], "optB88-vdW": [8.8, 9.5, 10.0], "RPBE": [7.6, 8.5, 9.2], "range": [2.5, 2.0, 1.7], "range_without_RPBE": [1.3, 1.0, 0.9]}}, "backward": {"rev-vdW-DF2_zero_point_change_to_the_top_eV": 0.03, "rev-vdW-DF2_prefactor_over_the_top_at_300_°C_per_s": "2.0e+13", "log10_rate_constant_per_s": {"rev-vdW-DF2": [-0.7, 1.8, 3.6], "r²SCAN+rVV10": [-1.8, 0.9, 2.8], "optB88-vdW": [-0.3, 2.1, 3.9], "RPBE": [0.5, 2.8, 4.4], "range": [2.3, 1.9, 1.6], "range_without_RPBE": [1.5, 1.2, 1.1]}}, "from_the_gas": {"about": "Of an ideal gas that is trapped at every collision, and then either leaves or takes this step, on 15 sites a nm².", "collisions_per_site_and_s_at_10_Pa": [5200.0, 4700.0, 4400.0], "log10_chance_per_collision": {"rev-vdW-DF2": [0.0, 0.0, 0.0], "r²SCAN+rVV10": [0.0, 0.0, 0.0], "optB88-vdW": [0.0, 0.0, 0.0], "RPBE": [0.0, -0.3, -0.8], "range": [0.0, 0.3, 0.8], "range_without_RPBE": [0.0, 0.0, 0.0]}}}, "in_rev-vdW-DF2": {"apart": {"Ru(tmm)(CO)3*": "Ru to 3 Ru; C to 3 Ru; H to 1 Ru; C to 1 Ru (×2)", "Ru(CH2C(CH)CH2)(CO)3*": "Ru to 3 Ru; C to 3 Ru (×2); C to 1 Ru (×2); C to 2 Ru; H to 1 Ru", "H*": "H to 3 Ru"}, "along_the_path": {"before": {"eV_against_the_top_on_the_structures_mesh": -0.23, "parting_C2–H4_Å": 1.16, "bonded": "Ru to 3 Ru; C to 2 Ru; H to 1 Ru; C to 1 Ru; C to 3 Ru; O to 1 Ru"}, "top": {"eV_against_the_top_on_the_structures_mesh": 0.0, "parting_C2–H4_Å": 1.55, "bonded": "Ru to 3 Ru; C to 3 Ru (×2); H to 1 Ru (×2); C to 1 Ru; O to 1 Ru"}, "after": {"eV_against_the_top_on_the_structures_mesh": -0.66, "parting_C2–H4_Å": 3.07, "bonded": "Ru to 3 Ru; C to 3 Ru (×2); H to 1 Ru; H to 3 Ru; C to 1 Ru; O to 1 Ru"}}, "at_the_top": {"bonds_to_the_slab_Å": {"Ru1–Ru(s)": [2.64, 2.73, 2.92], "C2–Ru(s)": [2.12, 2.13, 2.35], "H3–Ru(s)": [1.98], "H4–Ru(s)": [1.67], "C14–Ru(s)": [2.0], "C16–Ru(s)": [2.06, 2.09, 2.31], "O17–Ru(s)": [2.23]}, "own_bonds_Å": {"C2–H3": 1.17, "Ru1–C5": 2.18, "C2–C5": 1.5, "Ru1–C6": 2.25, "C5–C6": 1.42, "Ru1–C9": 2.21, "C5–C9": 1.44, "Ru1–C12": 1.9, "C12–O13": 1.15, "Ru1–C14": 2.04, "C14–O15": 1.21, "Ru1–C16": 2.35, "C16–O17": 1.25}, "bader_charge_e": -1.13, "bader_charges_e": {"Ru1": 0.64, "C2": -0.34, "C5": -0.05, "C6": -0.12, "C9": -0.12, "C12": 0.96, "O13": -1.1, "C14": 0.61, "O15": -1.11, "C16": 0.37, "O17": -1.05}, "work_function_eV": {"clean": 5.29, "with_it": 4.99}, "d_band_centre_of_the_bonded_atoms_when_clean_eV": -1.46, "largest_move_of_a_slab_atom_Å": 0.1, "wavenumbers_cm-1": "818i 51 60 69 83 104 132 166 170 197 211 219 251 262 342 352 379 383 385 410 422 455 455 466 469 483 537 578 634 771 791 825 861 910 949 952 1002 1232 1275 1319 1369 1429 1444 1586 1841 1995 2267 3026 3040 3114 3130", "structure_Å": "Ru1 0.00 0.00 2.26; C2 1.49 -2.57 1.60; H3 2.45 -3.15 1.91; H4 0.50 -3.76 1.70; C5 1.03 -1.84 2.82; C6 -0.29 -1.96 3.34; H7 -0.47 -1.73 4.39; H8 -1.00 -2.65 2.87; C9 1.76 -0.73 3.38; H10 2.73 -0.46 2.95; H11 1.64 -0.52 4.45; C12 -0.80 0.81 3.78; O13 -1.28 1.31 4.70; C14 0.95 1.75 1.84; O15 1.54 2.71 2.30; C16 -2.19 -0.24 1.46; O17 -3.13 -0.73 2.14; Ru(s) -1.04 -1.09 -0.01; Ru(s) 1.64 -1.08 0.10; Ru(s) 0.30 1.31 0.00; Ru(s) 0.29 -3.45 0.07; Ru(s) 3.02 -3.40 0.04; Ru(s) -2.40 1.33 0.09; Ru(s) -3.80 -1.08 0.04"}}, "notes": ["Whatever has over nine atoms other than H is in a wider cell than the rest. Each energy is taken against its own cell's clean slab."], "doubts": ["Some of these results are doubtful; see the notes after them."], "notes_on_the_results": {"doubts": ["Ru(CH2C(CH)CH2)(CO)3* has a ligand that touches its Ru only by another atom than the usual C, which is 2.76 Å away."]}, "run_times": ["a search for a fragment's poses with the learned potential PET-MAD (117 atoms): 906 s on 16 vCPUs (AMD EPYC).", "a search for a step's saddles with the learned potential PET-MAD (117 atoms): 574 s on 16 vCPUs (AMD EPYC).", "rev-vdW-DF2 search for a saddle and its ends in our DFT code, with the learned potential PET-MAD choosing the steps, 2 runs (117 atoms): 742 to 2,169 s each on 16 vCPUs (AMD EPYC).", "rev-vdW-DF2 relaxation of a slab in our DFT code (100 atoms): 82 s on 16 vCPUs (AMD EPYC).", "rev-vdW-DF2 single point on a slab in our DFT code, with a search for lower electronic states, 3 runs (100 to 117 atoms): 47 to 779 s each on 16 vCPUs (AMD EPYC).", "r²SCAN+rVV10 single point on a slab in our DFT code, with a search for lower electronic states, 2 runs (100 to 117 atoms): 266 to 327 s each on 16 vCPUs (AMD EPYC).", "optB88-vdW single point on a slab in our DFT code, with a search for lower electronic states, 2 runs (100 to 117 atoms): 78 to 101 s each on 16 vCPUs (AMD EPYC).", "RPBE single point on a slab in our DFT code, with a search for lower electronic states, 2 runs (100 to 117 atoms): 54 to 88 s each on 16 vCPUs (AMD EPYC).", "searches for saddles and their ends with a learned potential, and not DFT (117 atoms): 21 s on one shared H100.", "rev-vdW-DF2 force constants of an adsorbate by finite differences in our DFT code, 3 runs (117 atoms): 931 to 1,184 s each on 16 vCPUs (AMD EPYC)."]}